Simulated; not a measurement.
{"formula": "TiNbAuZn", "space_group": "Pmmm", "property": "optical response and colour of a metal", "method": {"name": "r²SCAN", "program": "dft", "known_error": "In our tests on 21 metals, its reflectance near 633 nm missed the measured one by 4 percentage points in the median, but by 19 to 28 in copper, TiN and AuAl₂, and in an earlier test by 38 in VN."}, "notes": ["The spectrum is that of independent particles, without local fields or spin–orbit coupling. The free electrons' damping isn't calculated, but taken as 0.1 eV. The transitions between bands are smeared by 0.1 eV, and their lifetimes, which would smooth peaks and dips, are left out.", "A reflectance is a flat surface's at normal incidence, and the colour is that of its mirror reflection in daylight. They and ε are means over polarisations. The film is free-standing and has that mean ε, and the sunlight is AM1.5G. The sphere is far smaller than the wavelength, and a value for a range is a mean over photon energy. The dip is the lowest clear local minimum from 390 to 750 nm, and its place is only rough.", "r²SCAN puts the filled d bands of Au too high, so any transitions from them begin too low, in a true metal by some tenths of an eV. These are the figures of the magnetic order that is given, and can change much with that order. The plasma energy and colour can be far off if the moments are false.", "The lowest plasmon is taken as the first energy at which ε₁ rises through zero with an ε₂ under 2, or under 5 if that zero is sharp. The strongest peak of energy loss can lie far higher."], "caution": "The crystal's structure or ground state is in some doubt; see the notes after the results.", "structure": {"cell": {"a": 3.879, "b": 4.078, "c": 4.111}, "sites": [["Ti", "1a", 0, 0, 0], ["Nb", "1f", 0.5, 0.5, 0], ["Au", "1d", 0.5, 0, 0.5], ["Zn", "1g", 0, 0.5, 0.5]], "relaxed_in": "r²SCAN", "starting_structure": "a calculated one from the Alexandria database"}, "values": {"unscreened_plasma_energy_of_free_electrons_eV": 4.73, "least_unscreened_plasma_energy_over_polarisations_eV": 4.43, "polarisation_of_plasmon_and_onset": "along b", "lowest_plasmon_eV": 4.83, "interband_onset_eV": null, "width_of_clear_window_above_plasmon_eV": 0.0, "reflectance_percent": {"450 nm": 48, "550 nm": 50, "633 nm": 54, "650 nm": 55}, "permittivity_at_633_nm": {"ε1": -2.9, "ε2": 16}, "dip_in_reflectance": {"wavelength_nm": 480, "reflectance_percent": 47}, "interband_ε2": {"0.5 eV": 94, "0.75 eV": 60, "1 eV": 37, "1.25 eV": 23, "1.5 eV": 18, "2 eV": 15, "3 eV": 17, "5 eV": 4.7}, "plasmonic_quality_−ε1/ε2_at_633_nm": 0.18, "colour_CIELAB": {"L*": 76, "a*": 3, "b*": 2, "C*": 4}, "sunlight_absorbed_by_an_opaque_piece_percent": 37, "daylight_through_a_10_nm_film_percent": 29, "width_of_hyperbolic_range_eV": 0.0, "absorption_of_a_small_sphere_in_water_um2_per_um3": {"400 to 700 nm": 16, "700 to 1350 nm": 5.7}, "mean_interband_ε2_from_800_to_2500_nm": 42}, "ground_state": {"method": "r²SCAN", "program": "dft", "energy_above_hull_meV_per_atom": 85, "magnetic_order": "antiferromagnetic", "kind_of_order_is_decided_in_this_method": false}, "notes_on_the_results": {"notes": ["The free electrons' plasma energy is 4.73 eV (4.4 along a, 5.3 along b and 4.4 along c). The plasmon is given for light polarised along b, where the crystal conducts best. That polarisation's ε₁ first rises through zero at 2.35 eV, but with an ε₂ of 16 that is too damped to count as a plasmon. The lowest zero that is sharp, or has little loss, is the plasmon at 4.83 eV. By axis, the lowest plasmons are: none under 8 eV (a zero at 2.50 eV is too damped) along a, 4.83 eV (a zero at 2.35 eV is too damped) along b and none under 8 eV (a zero at 1.74 eV is too damped) along c.", "Up to 8 eV, the mean ε₂ of the transitions between bands has a local peak of 11 at 6.5 eV. For light polarised along b, the ε₂ of the transitions between bands is already over 1 at 0.3 eV, the lowest energy that is looked at, so no onset is given. It is over 1 at the plasmon, so no clear window, in which it would stay under 1, opens there.", "At 633 nm, by axis, ε is −5.4 + 15i along a, −5.3 + 17i along b and 2.1 + 16i along c. Depending on the polarisation, it reflects 57% along a, 58% along b and 47% along c, a contrast of 11 points.", "Between 0.5 and 5 eV, a small sphere of it in water absorbs with its most prominent peak at 4.68 eV, where its cross-section for each volume is 73 μm² per μm³ and ε is −1.4 + 5.2i for the polarisation that absorbs most. The sphere's plasmon needs ε₁ near −3.5 and a small ε₂.", "From 5.90 eV to 7.36 eV, ε₁ is negative for one polarisation and positive for another, and that is the widest of several such stretches. But to count as hyperbolic it has to be larger in size than ε₂ in both, and no such range is 0.05 eV wide. Within that stretch it comes nearest at 6.56 eV, where ε is −3.3 + 10i along a, −3.8 + 12i along b and 2.3 + 9.2i along c.", "The remaining notes are on the crystal's structure and ground state.", "The magnetic order is undecided, since the lowest states are too close to rank with confidence. Only some starts reach its moments, and DFT often gives such a metal moments that the real one lacks, so this one's may not be real."]}, "run_times": {"this_property": ["r²SCAN single point with independent-particle optics (8 atoms, 1,536 k-points, 384-point k-mesh for the optics, 118 bands, k·p interpolation between the k-points, spin-polarised): 78 s on 16 vCPUs (AMD EPYC)."]}}